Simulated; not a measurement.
{"formula": "InCr(BO3)2", "space_group": "R-3", "property": "orbital make-up of the electronic states", "method": {"name": "r²SCAN+U (U = 1 eV on Cr), with Löwdin's projections of the states", "program": "our DFT code", "known_error": "In our tests on eleven compounds of Cr to Ni, VASP's U, which acts on other orbitals than our DFT code's, gave the d states 1 to 9 points more of the valence edge, in one made the lowest empty state another band's, and moved the d states' centre up by up to 0.4 eV and the anion's p down by up to 0.6 in the five where those were compared, while another choice of orbitals often changes a share by 10 to 60% of itself."}, "notes": ["Our DFT code projects the states on free atoms' orbitals, made orthogonal by Löwdin's method, and our own script averages over energy, so counts and shares are approximate.", "A shell's centre is the mean energy of the middle 80% of its filled states, over all its element's atoms, and its marks are the means around their 10% and 90% points. Its count includes its share of the bonds, so a formally empty shell has one too.", "What a shell has below the lowest energy that is counted, as in the 2s bands of N, O and F, is left out, so its count can be short.", "Energies are from the valence-band top, and states are counted down to −12 eV, or −17 for In 5s. A shell may have gaps between its marks, so its centre is a mean and needn't be a level. Weight in a distant band can pull a mark far out, and the centre too.", "The U lowers the filled states of the shell that it acts on and raises the empty ones, so these figures depend on its size.", "The shares of the highest filled and the lowest empty state are means over any states that are degenerate with them. Those within 0.3 eV can differ, since a flatter band nearby can outweigh that state.", "The rest of the states lies in shells that aren't named, such as most elements' outer s, or in no orbital, as between the atoms. Most metals' empty p shells aren't projected on, so their neighbours' counts and shares take in part of that weight.", "These states are calculated without spin–orbit coupling, which would split In 5p.", "The remaining notes are on the crystal's structure and ground state.", "In our tests on oxides, the gap in r²SCAN with a U missed measured ones by 0.5 eV on average, and was about as often too wide as too narrow.", "r²SCAN+U can choose the wrong magnetic order, or give one to a crystal that really has none."], "caution": "The crystal's structure or ground state is in some doubt; see the notes after the results.", "values": {"filled_shells": {"In 5s": {"electrons_per_atom": 0.5, "centre_eV": -6.13, "lower_mark_eV": -7.5, "upper_mark_eV": -3.0}, "In 5p": {"electrons_per_atom": 0.7, "centre_eV": -4.61, "lower_mark_eV": -6.8, "upper_mark_eV": -2.1}, "Cr 3d": {"electrons_per_atom": 4.0, "centre_eV": -2.03, "lower_mark_eV": -5.7, "upper_mark_eV": -0.2}, "B 2p": {"electrons_per_atom": 1.0, "centre_eV": -5.29, "lower_mark_eV": -6.6, "upper_mark_eV": -2.7}, "O 2p": {"electrons_per_atom": 4.9, "centre_eV": -3.66, "lower_mark_eV": -6.7, "upper_mark_eV": -1.3}}, "shares_within_0.3_eV_of_the_valence_band_top_percent": {"Cr 3d": 50, "O 2p": 45, "B 2p": 1, "In 5p": 1, "the rest": 2}, "shares_within_0.3_eV_of_the_conduction_band_bottom_percent": {"Cr 3d": 65, "O 2p": 18, "B 2p": 4, "In 5s": 2, "the rest": 10}, "shares_of_the_highest_filled_state_percent": {"O 2p": 50, "Cr 3d": 46, "In 5p": 1, "the rest": 2}, "shares_of_the_lowest_empty_state_percent": {"Cr 3d": 64, "O 2p": 15, "In 5s": 5, "B 2p": 2, "In 5p": 1, "the rest": 13}, "other_spins_edge_below_the_valence_band_top_eV": 0.81, "other_spins_edge_above_the_conduction_band_bottom_eV": 0.48, "top_and_bottom_have_opposite_spins": false}, "structure": {"cell": {"a": 4.711, "c": 14.91}, "sites": [["In", "3a", 0, 0, 0], ["Cr", "3b", 0, 0, 0.5], ["B", "6c", 0, 0, 0.2443], ["O", "18f", 0.0196, 0.3012, 0.2458]], "relaxed_in": "r²SCAN+U (U = 1 eV on Cr)", "starting_structure": "a calculated one, made by putting other elements into a structure from the Materials Project or the Crystallography Open Database and relaxing it with the learned potential PET-OMat"}, "ground_state": {"method": "r²SCAN+U", "program": "our DFT code", "energy_above_hull_meV_per_atom": 0, "magnetic_order": "ferromagnetic", "kind_of_order_is_decided_in_this_method": false}, "notes_on_the_results": {"notes": ["The remaining notes are on the crystal's structure and ground state.", "The magnetic order is undecided, since the lowest states are too close to rank with confidence.", "The gap depends on the order: in r²SCAN+U and on the same k-points, another state, with opposed spins and no net moment, has a gap that is 0.18 eV wider."]}, "run_times": {"this_property": ["Our DFT code, r²SCAN+U single point with density of states (10 atoms, 7×7×7 k-mesh, 14×14×14 k-mesh for the density of states, spin-polarised): 30 s on 16 vCPUs (AMD EPYC)."]}}